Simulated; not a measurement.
{"formula": "GaSn4Se6", "space_group": "Cc", "property": "Mössbauer parameters", "of": {"nucleus": "119Sn"}, "method": {"name": "r²SCAN+rVV10", "program": "dft", "known_error": "In our tests its isomer shifts missed 27 measured ones by 0.12 mm/s on average, and its splittings were typically a quarter off, and too large for tin(II)."}, "notes": ["The parameters are for atoms at rest. Velocities are for the γ ray of 23.87 keV. The splitting has the sign of eQVzz, for the excited level's tabulated quadrupole moment Q of −132 mb (Stone, IAEA, INDC(NDS)-0833, 2021). A site's number counts its element's sites in the structure's order.", "The isomer shift is against CaSnO₃ or SnO₂, from the density at the nucleus by a straight line that is fitted to the measured shifts of 27 sites. How well it ranks similar crystals hasn't been tested.", "Spin–orbit coupling is left out, which can move the gradients at and beside Sn. In our tests it moved some heavy elements' by next to nothing, and Bi's in Bi₂Se₃ by over half.", "Where the asymmetry is near 1, the signs and Vzz's axis say little."], "values": {"sites": {"Sn1": {"isomer_shift_mm_per_s": 3.63, "quadrupole_splitting_mm_per_s": -0.54, "Vzz_1e21_V_per_m2": 6.02, "asymmetry": 0.74, "Vzz_axis": "at 80° to its shortest bond (to Se)"}, "Sn2": {"isomer_shift_mm_per_s": 2.75, "quadrupole_splitting_mm_per_s": 0.33, "Vzz_1e21_V_per_m2": 3.47, "asymmetry": 0.98}, "Sn3": {"isomer_shift_mm_per_s": 3.4, "quadrupole_splitting_mm_per_s": 0.92, "Vzz_1e21_V_per_m2": -10.7, "asymmetry": 0.5, "Vzz_axis": "at 49° to its shortest bond (to Se)"}, "Sn4": {"isomer_shift_mm_per_s": 3.43, "quadrupole_splitting_mm_per_s": 0.88, "Vzz_1e21_V_per_m2": -9.7, "asymmetry": 0.78, "Vzz_axis": "at 53° to its shortest bond (to Se)"}}, "mean_isomer_shift_mm_per_s": 3.3}, "structure": {"cell": {"a": 15.16, "b": 7.566, "c": 12.797, "beta": 117.72}, "sites": [["Ga", "4a", 0, 0.2002, 0], ["Sn", "4a", 0.033, 0.3531, 0.6066], ["Sn", "4a", 0.225, 0.4999, 0.9361], ["Sn", "4a", 0.2604, 0.0994, 0.2164], ["Sn", "4a", 0.4069, 0.2993, 0.7408], ["Se", "4a", 0.0361, 0.4568, 0.9129], ["Se", "4a", 0.0442, 0.0803, 0.4571], ["Se", "4a", 0.0906, 0.2393, 0.2079], ["Se", "4a", 0.2286, 0.276, 0.7799], ["Se", "4a", 0.3336, 0.1999, 0.4465], ["Se", "4a", 0.3595, 0.3701, 0.1435]], "relaxed_in": "r²SCAN+rVV10", "starting_structure": "a calculated one from the Alexandria database"}, "ground_state": {"method": "r²SCAN+rVV10", "program": "dft", "energy_above_hull_meV_per_atom": 109, "magnetic_order": "none"}, "notes_on_the_results": {"notes": ["At Sn2 the asymmetry is so near 1 that the quadrupole splitting and Vzz have no sign.", "By Löwdin's projections, Sn1's valence shell holds 1.89 s and 1.67 p electrons, of which the p orbital along the axis of Vzz holds 0.53 electrons, and the two across it 0.57 each on average; Sn3's valence shell holds 1.81 s and 1.79 p electrons, of which the p orbital along the axis of Vzz holds 0.67 electrons, and the two across it 0.56 each on average; Sn4's valence shell holds 1.81 s and 1.81 p electrons, of which the p orbital along the axis of Vzz holds 0.67 electrons, and the two across it 0.57 each on average. These counts move charge from anions to cations, so they compare only between sites with like neighbours, and to about 0.03 electron. In our tests an imbalance of under 0.2 electron followed the gradient poorly. In a few test crystals an s electron was worth about +3.6 mm/s of shift, and a p electron −0.4.", "The remaining notes are on the crystal's structure and ground state.", "The ground state's Fermi level lies about 0.6 eV below a gap of about 0.4 eV, with 2 holes between them for every 22 atoms."]}, "run_times": {"this_property": ["r²SCAN+rVV10 single point with electric field gradients, 2 runs (22 atoms): 65 s (160 k-points) and 2.2 min (324 k-points) on 16 vCPUs (AMD EPYC).", "r²SCAN+rVV10 single point (22 atoms, 160 k-points): 1.7 min on 16 vCPUs (AMD EPYC).", "Together these used 79 vCPU-minutes."]}}